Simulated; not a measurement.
{"formula": "TiFe2Ir", "space_group": "P4/mmm", "property": "magnetic ground state among collinear orders", "method": {"name": "r²SCAN", "program": "dft", "known_error": "On metals of V to Ni other than oxides and halides in our tests, it told rightly whether a magnet has a net moment or is an antiferromagnet in 82 of 96, made strong magnets' net moments 14% too large on average, and gave moments to 13 of 22 that have no magnetic order. Its competing phases and elements may have used any of our builds. Put on one zero, their energies agreed within 0.13 meV per atom in nine of ten, but about one magnetic run in fifty ended in another state."}, "notes": ["The moments are spins alone, and a site's is that within a sphere whose radius is about 0.4 of its atom's shortest bond.", "The values with spin–orbit coupling rest on a further run, with no atom moved and the spins started along c. All the others leave it out.", "Moments that are too large can reverse the polarisation's sign, as they do in iron.", "r²SCAN puts the magnetic metals Cr, Fe and Co too low in energy beside many of their compounds, so one that has been made can seem unstable, most of all where that element is among its competing phases.", "In our tests r²SCAN made most magnetic metals' net moments too large, a few by over half. A weak moment can be several times too large, and even a large one may not be real."], "caution": "Some of these results are doubtful; see the notes after them.", "values": {"magnetic_order": "ferrimagnetic", "kind_of_order_is_decided_in_this_method": true, "net_moment_μB_per_formula_unit": 4.84, "magnetisation_T": 1.05, "site_moments_μB": {"Ti": -0.57, "Fe": 2.78, "Ir": 0.3}, "spin_polarisation_at_fermi_level_percent": -83, "with_spin_orbit": {"sizes_of_spin_moments_μB": {"Ti": 0.56, "Fe": 2.77, "Ir": 0.29}, "net_spin_moment_μB_per_formula_unit": 4.84}, "without_it_on_the_same_k_points": {"sizes_of_spin_moments_μB": {"Ti": 0.57, "Fe": 2.78, "Ir": 0.29}, "net_spin_moment_μB_per_formula_unit": 4.84}, "list_of_orders": [{"order": "parallel spins on Fe with Ti opposed", "energy_meV_per_magnetic_atom": 0}, {"order": "spins opposed in none of the Fe–Fe pairs at 2.56 Å, none at 3.63 Å and half at 4.09 Å", "energy_meV_per_magnetic_atom": 43}, {"order": "spins opposed in none of the Fe–Fe pairs at 2.56 Å, none at 3.63 Å and all at 4.09 Å", "energy_meV_per_magnetic_atom": 80}, {"order": "spins opposed in half of the Fe–Fe pairs at 2.56 Å, half at 3.63 Å and all at 4.09 Å", "energy_meV_per_magnetic_atom": 218}, {"order": "spins opposed in all of the Fe–Fe pairs at 2.56 Å, none at 3.63 Å and all at 4.09 Å", "energy_meV_per_magnetic_atom": 250}]}, "structure": {"cell": {"a": 3.625, "c": 4.094}, "sites": [["Ti", "1a", 0, 0, 0], ["Fe", "2e", 0, 0.5, 0.5], ["Ir", "1c", 0.5, 0.5, 0]], "relaxed_in": "r²SCAN", "starting_structure": "a calculated one from the Alexandria database"}, "ground_state": {"method": "r²SCAN", "program": "dft", "energy_above_hull_meV_per_atom": 106}, "notes_on_the_results": {"notes": ["By their coarse meshes of k-points, the list's energies can be several meV off.", "The polarisation is averaged over about 0.1 eV, and is negative since it favours the minority spin.", "This is the lowest state found from 12 collinear starts. The list's distances and energies, per Fe, are from rougher runs with fewer k-points, on the structure relaxed from parallel spins. With the two compared states relaxed and with the full k-points, the best other state of short period whose large spins aren't parallel (spins opposed in none of the pairs at 2.56 Å, none at 3.63 Å and all at 4.09 Å) lies 65 meV per Fe higher. An order that turns over less often, as with two layers up and two down, or unevenly, as with one spin in four, lies closer to parallel spins, at +41 meV per Fe with the full k-points, but isn't counted as the best other state. The list leaves out further states, from +247 up."]}}